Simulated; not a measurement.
{"conductor": "Mo (bcc)", "boundary": "Σ3 (112)[1-10] symmetric tilt boundary (the coherent twin)", "disorientation_deg": 60.0, "guest": "H", "series": ["The resistance that guests add to the Σ3 (112)[1-10] symmetric tilt boundary of Mo (bcc)", "The resistance that H adds to conductors' grain boundaries"], "method": "Landauer transmission at zero bias between two semi-infinite perfect crystals, from plane-wave PAW DFT in our DFT code, in r²SCAN, PBEsol and LAK (the meta-GGA of Lebeda, Aschebrock and Kümmel), all on one structure. The junction's potential comes from a slab of 40 atoms, with about 15 Å or more of each crystal, k-points that span 38 Å or more, a Gaussian smearing of 0.1 eV and no search for lower electronic states. The program then solved that slab again with Fermi–Dirac occupations at 300 K, on k-points that it chose for an error of 1% in the resistance (637 inequivalent ones in r²SCAN, where the table of runs counts the first run's). Each crystal's potential comes from a bulk run of its own. The plane waves fade out smoothly around 510 eV in r²SCAN, 480 eV in PBEsol and 570 eV in LAK. The conductance per area, G, is averaged over the electrons' energies at 300 K, with the atoms at rest, and is summed over 2,280 inequivalent k-points in r²SCAN, which the program refined. With G₁ and G₂ the perfect crystals' ballistic conductances, the specific resistance is 1/G − (1/G₁ + 1/G₂)/2, a formula that takes the arriving electrons' directions to be randomised. 1 fΩ m² is 10⁻¹⁵ Ω m². Those sizes and methods are of the cell with 8.22 guests per nm². The clean boundary has the same cutoffs, in its own repeat.", "structure_found_by": "The clean boundary is flat, ordered and at 0 K. 3,682 trials on interatomic potentials, ranked by the learned potential PET-MAD, proposed its forms. r²SCAN relaxed the best in a periodic bicrystal, whose boundaries are about 13 Å apart, and this is the lowest that ended soundly, or the simplest that ties with it. It was then set between two perfect crystals at r²SCAN's lattice, which were held at the offset of that bicrystal's grains, and r²SCAN relaxed the 19 Å between them again, in a slab with about 7 Å or more of each. At 1.37 guests per nm², a learned potential proposed the guest's sites, r²SCAN relaxed 7 of them, and the lowest sound one was taken. Each denser cell starts from that site in a smaller repeat, with no new search, so it needn't be the lowest form at its coverage, and whether it would form wasn't calculated. Every cell was relaxed as a bicrystal with guests at one of its two boundaries, whose grains could part and slide, and then between perfect crystals as the clean one was. The guests are an ordered array, and not a random one. The dilute guest had no moment over 0.1 μB, so no cell has spin.", "tests": "On 15 ordered grain boundaries in 11 conductors, 25 Å of each crystal in the slab changed the resistance by at most 0.5%. Relaxing a region about 10 Å thicker around each of those boundaries changed its resistance by at most 2%. As a second code, SIESTA with TBtrans repeated 200 of our smaller ordered boundaries in PBEsol, on the same structures and by the same formula. Of those, 95 had a guest, and 183 were drawn at random. It gave no result on 2 more. Our DFT code's whole resistance differed from SIESTA's by a median 1.3%, and by at most 20%. In seven null tests, in which the guest was the host's own atom in a shaken supercell, the resistance came within 1.5% of the clean boundary's, and our margin for a real change is twice that. Without the refined run, what the guests add in the main method moved by a median 0.2% of the clean boundary's resistance, and by at most 3%, in 51 cells of 19 cases. A null test at copper's coherent twin was then 3.6% off, so without that run the margin is 7% at a boundary that reflects under a tenth.", "lab_check": "We found no usable measurement of what a known amount of an impurity adds to a boundary's resistance. On elemental metals' clean boundaries this method missed its lab check, as in earlier studies, since real polycrystals resisted up to several times as much.", "the_dilute_site": {"about": "In r²SCAN, PBEsol and RPBE, on r²SCAN's structures, scaled to each method's lattice, at a fixed length and at 0 K. A negative energy favours the boundary over the guest's lowest site in the bulk. In 20 tests, twice the area moved such an energy by about 0.04 eV on average (3 to 6% of the mean size), and by 0.2 eV at most. The lab check above isn't of these energies.", "sort": "an added atom", "distance_from_the_boundary's_plane_A": 0.0, "segregation_energy_eV": {"r²SCAN": -0.56, "PBEsol": -0.59, "RPBE": -0.52}}, "by_coverage": [{"guests_per_nm2": 1.37, "guests'_spacing_along_their_rows_and_between_those_A": [8.9, 8.2], "doubts": ["Some of these results are doubtful; see the notes after them."], "results": {"r²SCAN": {"specific_resistance_fOhm_m2": 0.661, "conductance_per_fOhm_m2": 0.6696, "perfect_crystal's_ballistic_conductance_per_fOhm_m2": 1.2, "percent_of_channels_reflected": 44.2, "program's_estimate_of_the_k_sum's_error_in_the_conductance_percent": 0.8}, "PBEsol": {"specific_resistance_fOhm_m2": 0.645, "conductance_per_fOhm_m2": 0.6892, "perfect_crystal's_ballistic_conductance_per_fOhm_m2": 1.24, "percent_of_channels_reflected": 44.4, "program's_estimate_of_the_k_sum's_error_in_the_conductance_percent": 0.7}, "LAK": {"specific_resistance_fOhm_m2": 0.679, "conductance_per_fOhm_m2": 0.6469, "perfect_crystal's_ballistic_conductance_per_fOhm_m2": 1.15, "percent_of_channels_reflected": 43.9, "program's_estimate_of_the_k_sum's_error_in_the_conductance_percent": 0.8}}, "clean_boundary's_specific_resistance_fOhm_m2": {"r²SCAN": 0.653, "PBEsol": 0.642, "LAK": 0.667}, "added_resistance_fOhm_m2": {"r²SCAN": 0.007, "PBEsol": 0.003, "LAK": 0.012}, "added_as_percent_of_the_clean": {"r²SCAN": 1, "PBEsol": 0, "LAK": 2}, "agreement": "The change is within our margin of 3% in every method.", "in_r²SCAN": {"guest's_neighbours_within_1.25_times_its_shortest_bonds_A": {"Mo": [1.96, 1.96, 2.01, 2.01, 2.07]}, "widening_over_the_clean_boundary_A": 0.02, "grains'_slide_from_the_start_A": 0.0, "largest_change_in_a_distance_under_3.5_A_from_the_start_A": 0.02, "guest's_Bader_charge_e": -0.49}, "notes_on_the_results": {"doubts": ["In the transmission's longer slab r²SCAN leaves a force of 0.11 eV/Å on a relaxed atom."]}}, {"guests_per_nm2": 2.74, "guests'_spacing_along_their_rows_and_between_those_A": [5.2, 7.0], "doubts": ["Some of these results are doubtful; see the notes after them."], "results": {"r²SCAN": {"specific_resistance_fOhm_m2": 0.659, "conductance_per_fOhm_m2": 0.6701, "perfect_crystal's_ballistic_conductance_per_fOhm_m2": 1.2, "percent_of_channels_reflected": 44.2, "program's_estimate_of_the_k_sum's_error_in_the_conductance_percent": 0.7}, "PBEsol": {"specific_resistance_fOhm_m2": 0.641, "conductance_per_fOhm_m2": 0.6908, "perfect_crystal's_ballistic_conductance_per_fOhm_m2": 1.24, "percent_of_channels_reflected": 44.3, "program's_estimate_of_the_k_sum's_error_in_the_conductance_percent": 0.7}, "LAK": {"specific_resistance_fOhm_m2": 0.684, "conductance_per_fOhm_m2": 0.6447, "perfect_crystal's_ballistic_conductance_per_fOhm_m2": 1.15, "percent_of_channels_reflected": 44.1, "program's_estimate_of_the_k_sum's_error_in_the_conductance_percent": 0.6}}, "clean_boundary's_specific_resistance_fOhm_m2": {"r²SCAN": 0.653, "PBEsol": 0.642, "LAK": 0.667}, "added_resistance_fOhm_m2": {"r²SCAN": 0.006, "PBEsol": -0.001, "LAK": 0.017}, "added_as_percent_of_the_clean": {"r²SCAN": 1, "PBEsol": 0, "LAK": 3}, "agreement": "The change is within our margin of 3% in every method.", "in_r²SCAN": {"guest's_neighbours_within_1.25_times_its_shortest_bonds_A": {"Mo": [1.96, 1.96, 2.01, 2.01, 2.07, 2.44]}, "widening_over_the_clean_boundary_A": 0.04, "grains'_slide_from_the_start_A": 0.01, "largest_change_in_a_distance_under_3.5_A_from_the_start_A": 0.08, "guest's_Bader_charge_e": -0.49}, "notes_on_the_results": {"doubts": ["In the transmission's longer slab r²SCAN leaves a force of 0.11 eV/Å on a relaxed atom."]}}, {"guests_per_nm2": 8.22, "guests'_spacing_along_their_rows_and_between_those_A": [2.7, 4.5], "doubts": ["Some of these results are doubtful; see the notes after them."], "results": {"r²SCAN": {"specific_resistance_fOhm_m2": 0.694, "conductance_per_fOhm_m2": 0.6545, "perfect_crystal's_ballistic_conductance_per_fOhm_m2": 1.2, "percent_of_channels_reflected": 45.4, "program's_estimate_of_the_k_sum's_error_in_the_conductance_percent": 0.7}, "PBEsol": {"specific_resistance_fOhm_m2": 0.656, "conductance_per_fOhm_m2": 0.6838, "perfect_crystal's_ballistic_conductance_per_fOhm_m2": 1.24, "percent_of_channels_reflected": 44.8, "program's_estimate_of_the_k_sum's_error_in_the_conductance_percent": 0.7}, "LAK": {"specific_resistance_fOhm_m2": 0.735, "conductance_per_fOhm_m2": 0.6237, "perfect_crystal's_ballistic_conductance_per_fOhm_m2": 1.15, "percent_of_channels_reflected": 45.8, "program's_estimate_of_the_k_sum's_error_in_the_conductance_percent": 0.6}}, "clean_boundary's_specific_resistance_fOhm_m2": {"r²SCAN": 0.653, "PBEsol": 0.642, "LAK": 0.667}, "added_resistance_fOhm_m2": {"r²SCAN": 0.041, "PBEsol": 0.014, "LAK": 0.068}, "added_as_percent_of_the_clean": {"r²SCAN": 6, "PBEsol": 2, "LAK": 10}, "agreement": "The change is within our margin of 3% in some of the methods.", "in_r²SCAN": {"guest's_neighbours_within_1.25_times_its_shortest_bonds_A": {"Mo": [1.97, 1.97, 2.02, 2.02, 2.04]}, "widening_over_the_clean_boundary_A": 0.12, "grains'_slide_from_the_start_A": 0.01, "largest_change_in_a_distance_under_3.5_A_from_the_start_A": 0.06, "guest's_Bader_charge_e": -0.49}, "notes_on_the_results": {"doubts": ["The methods differ by more than twofold on what the guest adds, so its size is unsettled.", "In the transmission's longer slab r²SCAN leaves a force of 0.10 eV/Å on a relaxed atom."]}}], "the_boundary": {"about": "In r²SCAN, for the clean boundary in the periodic bicrystal. A bond joins atoms within 3.8 Å. An atom is disturbed if its neighbours lie, as a root mean square, over a tenth of the shortest bond from their places in either grain.", "lattice_constants_A": [3.151, 3.151, 3.151], "energy_J_m2": 0.627, "excess_volume_A3_per_A2": 0.07, "repeat's_area_A2": 12.2, "the_boundary's_plane_is": "a mirror", "disturbed_atoms_per_nm2": 24.7, "net_bonds_missing_per_nm2": 8.2, "shortest_distances_A": {"bicrystal": {"Mo–Mo": 2.69}, "bulk": {"Mo–Mo": 2.73}}}, "structure_at_8.22_guests_per_nm2": {"guest's_place_among_the_atoms_between_counted_from_0": 7, "repeat_in_the_plane_A": [[4.4559, 0.0, 0.0], [0.0, 2.7287, 0.0]], "lower_crystal": {"fills_the_heights_below_A": 3.254, "vectors_A": [[0.0, 2.7287, 0.0], [-4.4559, 0.0, 0.0], [2.2279, -0.9096, 1.2863]], "atoms_A": [["Mo", -0.003, 1.368, 6.47]]}, "atoms_between_A": [["Mo", -0.003, 0.469, 3.893], ["Mo", 2.225, 2.279, 5.182], ["Mo", -0.003, 1.367, 6.465], ["Mo", 2.225, 0.456, 7.759], ["Mo", -0.002, 2.285, 9.035], ["Mo", 2.223, 1.373, 10.337], ["Mo", 0.002, 0.482, 11.567], ["H", 4.221, 1.879, 13.0], ["Mo", 2.213, 2.211, 13.0], ["Mo", 0.002, 0.482, 14.432], ["Mo", 2.223, 1.373, 15.663], ["Mo", -0.002, 2.286, 16.964], ["Mo", 2.225, 0.457, 18.241], ["Mo", -0.003, 1.367, 19.534], ["Mo", 2.225, 2.28, 20.817], ["Mo", -0.003, 0.469, 22.106]], "upper_crystal": {"fills_the_heights_above_A": 22.745, "vectors_A": [[0.0, -2.7287, 0.0], [4.4559, 0.0, 0.0], [-2.2279, 0.9096, 1.2863]], "atoms_A": [["Mo", -0.003, 1.369, 19.53]]}}, "run_times": ["r²SCAN relaxation between two leads, in our DFT code, 2 runs (25 to 26 atoms): 26 to 102 s each on 16 vCPUs (AMD EPYC).", "r²SCAN relaxation of a bicrystal and its third vector, in our DFT code, 2 runs (120 to 121 atoms): 11 to 12 s each on one H200.", "r²SCAN relaxation between two leads, in our DFT code, 2 runs (76 to 151 atoms): 14 to 22 s each on one H200.", "r²SCAN transmission in our DFT code, 4 runs (39 to 235 atoms): 75 to 6,482 s each on one H200.", "PBEsol transmission in our DFT code, 4 runs (39 to 235 atoms): 60 to 2,720 s each on one H200.", "LAK transmission in our DFT code, 4 runs (39 to 235 atoms): 70 to 5,204 s each on one H200.", "r²SCAN relaxation of a bicrystal and its third vector, in our DFT code, 4 runs (20 to 61 atoms): 17 to 93 s each on 16 vCPUs (AMD EPYC)."]}